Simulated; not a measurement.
{"formula": "RbZn4(BO3)3", "space_group": "P2/c", "property": "Seebeck coefficient against doping and temperature", "of": {"carriers": "holes"}, "method": {"name": "Boltzmann equation at a constant relaxation time, on HSE06's bands with spin–orbit coupling, as our own script fitted them to its levels and r²SCAN's", "program": "The DFT code and BoltzTraP2 26.3.1", "known_error": "In our only tests with gaps over 1 eV in r²SCAN, on three oxides and TiCoSb, whose gaps reach 2.2 eV, it fell short of all 14 measured coefficients, typically by a third. Our checks add no k-points between the lines that a note describes, so a value can occasionally be off by several times what they show, above all where many bands cross near an edge, as in a supercell."}, "notes": ["Each mass is that of one parabolic band with as many holes and the same conductivity or Seebeck coefficient.", "The values without an axis are for grains of all orientations side by side. In so low a symmetry the axes are the conductivity's principal ones, which are found anew at each doping and temperature.", "While one sign of carrier conducts, the coefficient depends on how the relaxation time changes with energy, and not on its length. The second set of values has scattering in proportion to the density of states, which in doped crystals missed measurements by more, nearly always falling short, and sometimes had the wrong sign.", "The highest power factor is sought among the dopings of 10¹⁷ to 10²¹ per cm³ that give the coefficient the carriers' own sign, and leave the Fermi level within 0.5 eV of the gap.", "Doping only moves the Fermi level in the static crystal's bands, which is crude at 10²¹ per cm³. Phonon drag and polarons are left out, and whether the crystal can be so doped or so heated isn't calculated.", "The remaining notes are on the crystal's structure and ground state.", "The gap in r²SCAN is typically 20 to 30% too narrow, by our tests."], "values": {"net_doping_per_cm3": [1e+18, 1e+19, 1e+20, 1e+21], "seebeck_coefficient_microvolt_per_K": {"300 K": [737, 539, 340, 142], "600 K": [776, 577, 378, 175], "900 K": [791, 592, 393, 189]}, "seebeck_coefficient_with_scattering_by_density_of_states_microvolt_per_K": {"300 K": [733, 535, 337, 149], "600 K": [788, 589, 391, 190], "900 K": [801, 602, 404, 200]}, "seebeck_coefficient_by_axis_microvolt_per_K": {"best conducting": {"300 K": [733, 535, 336, 139], "600 K": [774, 576, 377, 174], "900 K": [790, 592, 393, 189]}, "second": {"300 K": [735, 537, 338, 140], "600 K": [775, 576, 378, 174], "900 K": [789, 591, 392, 188]}, "third": {"300 K": [795, 596, 395, 171], "600 K": [794, 595, 395, 185], "900 K": [802, 604, 404, 199]}}, "conductivity_over_relaxation_time_1e18_per_ohm_m_s": {"300 K": [0.0074, 0.074, 0.74, 7.1], "600 K": [0.0065, 0.065, 0.65, 6.1], "900 K": [0.0056, 0.056, 0.55, 5.2]}, "conductivity_over_relaxation_time_by_axis_1e18_per_ohm_m_s": {"best conducting": {"300 K": [0.013, 0.13, 1.3, 12], "600 K": [0.011, 0.11, 1.1, 10], "900 K": [0.0093, 0.093, 0.93, 8.7]}, "second": {"300 K": [0.0082, 0.082, 0.81, 7.8], "600 K": [0.0071, 0.071, 0.71, 6.7], "900 K": [0.0061, 0.061, 0.6, 5.7]}, "third": {"300 K": [0.0012, 0.012, 0.13, 1.6], "600 K": [0.0014, 0.014, 0.14, 1.4], "900 K": [0.0013, 0.013, 0.13, 1.2]}}, "fermi_level_below_the_valence_band_top_eV": {"300 K": [-0.17, -0.11, -0.05, 0.03], "600 K": [-0.38, -0.26, -0.14, 0.0], "900 K": [-0.59, -0.42, -0.24, -0.04]}, "conductivity_mass_in_electron_masses": {"300 K": [3.8, 3.8, 3.8, 3.9], "600 K": [4.3, 4.3, 4.4, 4.6], "900 K": [5.1, 5.1, 5.1, 5.4]}, "seebeck_mass_in_electron_masses": {"300 K": [6.6, 6.6, 6.5, 5.6], "600 K": [4.5, 4.4, 4.4, 3.8], "900 K": [3.3, 3.3, 3.3, 2.9]}, "highest_power_factor_over_relaxation_time_1e10_W_per_m_K2_s": {"300 K": 15, "600 K": 19, "900 K": 19}, "doping_at_that_power_factor_per_cm3": {"300 K": 7e+20, "600 K": 9e+20, "900 K": 9e+20}, "seebeck_coefficient_at_that_power_factor_microvolt_per_K": {"300 K": 178, "600 K": 189, "900 K": 196}, "gap_of_these_bands_eV": 4.76}, "structure": {"cell": {"a": 6.854, "b": 5, "c": 12.696, "beta": 92.46}, "sites": [["Rb", "2e", 0, 0.2289, 0.25], ["Zn", "4g", 0.209, 0.3348, 0.5609], ["Zn", "4g", 0.487, 0.1494, 0.1246], ["B", "2f", 0.5, 0.6538, 0.25], ["B", "4g", 0.1897, 0.1531, 0.9535], ["O", "2f", 0.5, 0.3773, 0.25], ["O", "4g", 0.0436, 0.2525, 0.8914], ["O", "4g", 0.2628, 0.1057, 0.4381], ["O", "4g", 0.2737, 0.2956, 0.0378], ["O", "4g", 0.4065, 0.2087, 0.669]], "relaxed_in": "r²SCAN", "starting_structure": "a measured one from the Crystallography Open Database"}, "ground_state": {"method": "r²SCAN", "program": "dft", "energy_above_hull_meV_per_atom": 4, "magnetic_order": "none"}, "notes_on_the_results": {"notes": ["The bands are r²SCAN's, corrected by a fit to HSE06's own levels at 35 k-points. Near the edges the fit misses a point that is left out of it by about 3 meV, on average.", "The bands have a gap of 4.76 eV, against a gap of 3.44 eV in r²SCAN with spin–orbit coupling.", "The sums count the calculated bands' states within 1.2 eV of the band edges, with BoltzTraP2's limit on the Fermi function's argument (fd._FD_XMAX) set to 60. For the second set, our script finds the mean squared velocity at each energy in bins of 0.005 meV, on up to eight randomly shifted k-meshes.", "BoltzTraP2 interpolated the bands from 905 k-points that symmetry leaves distinct, and misses further points near the edges by about 1 meV. The crystal's lattice planes lie up to 12.7 Å apart, so each k-point near a band edge was put on a line of 16 across the zone, at right angles to those planes. As a check, the sums were repeated with lines of half as many, and with a Fourier series that is smoother from one line to the next, each time with other random shifts. That changes the given tables of Seebeck coefficients and conductivities by 3% or less, with a coefficient's size taken as at least 86 μV/K and at most 500."]}, "run_times": {"this_property": ["r²SCAN+SOC single point with band energies, 6 runs (34 atoms, 24 k-points): from 32 s (bands at 5 k-points) to 2.1 min (bands at 56 k-points) on 16 vCPUs (Intel Xeon), summing to 7.5 min.", "Gaussian-process model of a hybrid's correction to the bands, 3 runs: 1 to 2 s each on 4 vCPUs (AMD EPYC), summing to 4 s.", "HSE06+SOC single point with band energies, 4 runs (34 atoms, 8 k-points, light settings): from 2.2 min (bands at 6 k-points) to 3.6 min (bands at 9 k-points) on 32 vCPUs (Intel Xeon), summing to 11 min.", "r²SCAN+SOC single point with band energies, 11 runs (34 atoms, 24 k-points): from 55 s to 14 min (both of those: bands at 64 k-points) on 16 vCPUs (Intel Xeon), summing to 41 min.", "BoltzTraP2, band interpolation and Boltzmann transport, 3 runs (34 atoms, 13 bands): from 22 s (459 irreducible k-points) to 34 s (905 irreducible k-points) on 4 vCPUs (AMD EPYC), summing to 87 s.", "Together these used 19 vCPU-hours."]}}